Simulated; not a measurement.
{"formula": "Tl2SnS3", "space_group": "C2/m", "property": "the gap and the moments in a hybrid functional", "method": {"name": "a hybrid functional, starting from the crystal as relaxed in r²SCAN+rVV10", "program": "dft", "settings": {"hybrid": "PBE0"}, "run_in": "PBE0", "as_run": ["The DFT code calculated the crystal as relaxed in r²SCAN+rVV10, with no atom moved, in PBE0, which has 25% exact exchange at every range, with the rest of exchange and correlation from PBE."], "in_general": "Bands and any moments are made self-consistent in the hybrid from the ground state's magnetic order, with atoms held and without spin–orbit coupling. The less a crystal screens, the more exact exchange it needs. In our tests against 125 nonmagnetic solids' measured gaps, HSE06 was mostly nearer where PBE0 gave under 5 eV, which averaged 0.5 too wide. PBE0 was nearer above. Beyond 6.5 eV both fell short. The DFT code gives the levels and the moments, and our own scripts find the band edges among them.", "caveats": ["Spin–orbit coupling, which is left out, may narrow this gap. In our tests on 202 insulators with thallium, pooled over methods from PBE and r²SCAN to hybrids and G₀W₀, it took 0.15 eV off the gap in the median, and up to 1.0."]}, "notes": ["The DFT code calculated the crystal as relaxed in r²SCAN+rVV10, with no atom moved, in PBE0, which has 25% exact exchange at every range, with the rest of exchange and correlation from PBE."], "structure": {"cell": {"a": 22.97, "b": 3.851, "c": 7.376, "beta": 93.69}, "sites": [["Tl", "4i", 0.0076, 0, 0.2535], ["Tl", "4i", 0.1614, 0, 0.7854], ["Sn", "4i", 0.3496, 0, 0.7224], ["S", "4i", 0.2172, 0, 0.2815], ["S", "4i", 0.4099, 0, 0.4742], ["S", "4i", 0.4139, 0, 0.9874]], "relaxed_in": "r²SCAN+rVV10", "starting_structure": "a measured one from the Crystallography Open Database"}, "values": {"band_gap_by_PBE0_in_eV": 2.04}, "notes_on_the_results": {"notes": ["Band gap (PBE0): 2.04 eV, indirect, from Γ to the zone-boundary point k = (0.5, 0.5, 0). The least direct gap is 2.12 eV, at Γ. Spin–orbit coupling, which is left out, may narrow this gap. In our tests on 202 insulators with thallium, pooled over methods from PBE and r²SCAN to hybrids and G₀W₀, it took 0.15 eV off the gap in the median, and up to 1.0. r²SCAN+rVV10's own gap is 1.07 eV, and its least direct gap is 1.11 eV. Here k is in the reciprocal axes of the conventional cell."]}, "run_times": {"this_calculation": ["PBE0 single point with band energies (12 atoms, 64 k-points, bands at 4 k-points): 49 s on 16 vCPUs (Intel Xeon)."]}}